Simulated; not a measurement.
{"formula": "Sc6PtCu2", "space_group": "Immm", "property": "plasma frequency and Fermi velocity", "method": {"name": "r²SCAN", "program": "The DFT code and BoltzTraP2 26.3.1", "known_error": "In our tests on 28 metals, its plasma frequencies missed the measured ones by 13% in the median and were mostly too high, most of all in the magnets Fe and FeSn, at 1.7 and 2.6 times the measured."}, "notes": ["BoltzTraP2 interpolated the bands from 1879 irreducible k-points. The sums over the Fermi surface are at 300 K, without spin–orbit coupling. The plasma frequency is Drude's, unscreened. All electrons are taken to have one mean free path λ, which isn't calculated. Correlations that make electrons heavier are left out.", "These are the figures of the magnetic order that is given, and can change much with that order."], "caution": "The crystal's structure or ground state is in some doubt; see the notes after the results.", "values": {"plasma_frequency_eV": 1.93, "rms_fermi_velocity_1e5_m_per_s": 1.79, "resistivity_times_mean_free_path_1e-16_ohm_m2": 26.4, "lowest_plasma_frequency_eV": 1.82, "highest_plasma_frequency_eV": 2.03, "resistivity_times_mean_free_path_along_best_axis_1e-16_ohm_m2": 24.4, "resistivity_times_mean_free_path_along_worst_axis_1e-16_ohm_m2": 27.7, "spin_polarisation_of_current_percent": 11}, "structure": {"cell": {"a": 8.805, "b": 8.896, "c": 9.038}, "sites": [["Sc", "8l", 0, 0.3272, 0.2825], ["Sc", "8m", 0.1802, 0, 0.2666], ["Sc", "8n", 0.1942, 0.2499, 0], ["Pt", "2a", 0, 0, 0], ["Pt", "2d", 0.5, 0, 0.5], ["Cu", "4e", 0.3598, 0, 0], ["Cu", "4h", 0, 0.1291, 0.5]], "relaxed_in": "r²SCAN", "starting_structure": "a calculated one from the Alexandria database"}, "ground_state": {"method": "r²SCAN", "program": "dft", "energy_above_hull_meV_per_atom": 46, "magnetic_order": "ferromagnetic", "kind_of_order_is_decided_in_this_method": false}, "notes_on_the_results": {"notes": ["The plasma frequency is 2.03 eV along b, 1.93 along a and 1.82 along c, with a root mean square of 1.93.", "The resistivity times λ is 24.4 × 10⁻¹⁶ Ω m² along b, 27.3 along c and 27.7 along a, with a harmonic mean of 26.4.", "The mean plasma frequency is 1.44 eV for the majority spin and 1.29 eV for the minority spin, which add in squares. In these sums the two spins have 0.51 and 0.36 states per eV and atom, with root-mean-square velocities of 1.74 and 1.86 × 10⁵ m/s. With one relaxation time, the current's spin polarisation is 11%, in favour of the majority spin.", "The remaining notes are on the crystal's structure and ground state.", "The magnetic order is undecided, since the lowest states are too close to rank with confidence. DFT often gives a metal weak moments that the real one lacks, so this one's may not be real."]}, "run_times": {"this_property": ["r²SCAN single point with band energies, 14 runs (18 atoms, 256 k-points, spin-polarised): from 36 s (bands at 46 k-points) to 4.5 min (bands at 320 k-points) on 16 vCPUs, summing to 44 min.", "BoltzTraP2, band interpolation and Boltzmann transport, 5 runs (18 atoms, 20 bands): from 5 s (102 irreducible k-points) to 27 s (1,879 irreducible k-points) on 4 vCPUs, summing to 52 s.", "Together these used 12 vCPU-hours."]}}